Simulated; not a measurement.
{"formula": "AgGa2AsSe2", "space_group": "I-4m2", "property": "point defect", "of": {"defect": "Si on Ga's site"}, "method": {"name": "HSE06 supercell at one k-point, with the atoms held where r²SCAN+rVV10 left them after a search in PBEsol, and corrected for its size", "program": "VASP 6.6.1, with our DFT code for the band gap and the permittivities, and pydefect 0.10.1 for the correction", "known_error": "Twenty donors' levels were 0.13 eV from measured ones on average, but the eight deeper than 0.1 eV were 0.3 off and the worst 1.2."}, "notes": ["Charges from +1 to −1 were calculated, in a supercell of 54 atoms whose images lie 11.9 Å apart. There, at one mean-value k-point, away from Γ, VASP relaxed eleven defect structures with PBEsol, and then, with r²SCAN+rVV10, the best at each charge that the defect held. A relaxation stops, often at its first step in the second functional, once it is predicted to gain under 4 meV more in the first or 8 meV in the second, and that gain is counted. One that runs out of steps may have up to 50 meV left. The size correction (after Kumagai and Oba) uses a static permittivity of 9.8 to 11.4 by axis, from our DFT code's perturbation theory with r²SCAN. That functional gives this crystal a direct gap of only 0.40 eV, so the permittivity is a rough one, from a coarse k-mesh that avoids the points of high symmetry.", "Only the nearest neighbours are listed, so longer bonds may be left out.", "A shallow level's depth isn't the hybrid's own, since the model takes its mass and permittivity from the study in r²SCAN.", "The remaining notes are on the crystal's structure and ground state.", "r²SCAN+rVV10 puts Cu's and Ag's filled d levels too high, so such a compound's gap is typically 0.6 to 1.1 eV too narrow, and can close."], "values": {"host_band_gap_eV": 0.92, "stable_charges": [1, 0], "transition_levels": [{"charges": "+1/0", "above_valence_band_eV": 0.9, "below_conduction_band_eV": 0.01, "kind": "shallow donor"}]}, "structure": {"cell": {"a": 3.963, "c": 18.236}, "sites": [["Ag", "2a", 0, 0, 0], ["Ga", "4e", 0, 0, 0.3273], ["As", "2c", 0, 0.5, 0.25], ["Se", "4f", 0, 0.5, 0.5946]], "relaxed_in": "r²SCAN+rVV10", "starting_structure": "a calculated one, made by putting other elements into a structure from the Materials Project or the Crystallography Open Database and relaxing it with the learned potential PET-OMat"}, "ground_state": {"method": "r²SCAN+rVV10", "program": "our DFT code", "energy_above_hull_meV_per_atom": 24, "magnetic_order": "none"}, "notes_on_the_results": {"notes": ["VASP then ran HSE06 on two of the defect's structures and on the perfect cell, with the atoms held. Those are the states that were stable in r²SCAN or might become so, and the hybrid hasn't tested any other charge. The valence-band top is the perfect cell's highest level, moved by r²SCAN's step from its k-point to the true top, and the gap of 0.9 eV is HSE06's by our DFT code.", "As the Fermi level rises through the gap, the defect's charge goes from +1 to 0. (+1/0) is shallow: no deeper state of its electron was found, and a hydrogen-like model with a calculated band mass of 0.095 free-electron masses binds it by roughly 0.011 eV. No negative state was found to be stable in the gap.", "Counting from the valence-band top, the study from r²SCAN+rVV10's energies, in the same gap, has (+1/0) shallow, about 0.011 eV from the conduction-band bottom by a hydrogen-like model.", "At a charge of +1, it has 2 Se at 2.33 Å and 2 As at 2.38 Å, where Ga had 2 As at 2.43 Å and 2 Se at 2.44 Å."]}, "run_times": {"this_property": ["Our DFT code, r²SCAN single point, 2 runs (6 atoms): 11 s (256 k-points) and 16 s (64 k-points) on 4 vCPUs.", "Our DFT code, r²SCAN single point with band energies, 4 runs (6 atoms): from 9 s (243 k-points, bands at 3 k-points) to 15 s (243 k-points, bands at 87 k-points) on 4 vCPUs, summing to 43 s.", "Our DFT code, HSE06 single point, 2 runs (6 atoms, 147 k-points): 32 to 40 s each on 16 vCPUs (AMD EPYC).", "Our DFT code, r²SCAN DFPT permittivity and Born charges with their ground state (6 atoms, 64 k-points): 4.3 min on 4 vCPUs (AMD EPYC).", "Our DFT code, r²SCAN DFPT Γ-point phonons with their ground state (6 atoms, 64 k-points): 12 min on 4 vCPUs (AMD EPYC).", "pydefect, finite-size charge corrections, 16 runs: 2 to 3 s each on 4 vCPUs (AMD EPYC), summing to 39 s.", "Its runs, timed or not, include those on the perfect crystal, and the semilocal search for the defect's structures."]}}